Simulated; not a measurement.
{"material": "amorphous SiO₂/largely crystalline HfO₂ with an oxide layer of 50% Ca and 50% U", "family": "dipole layers between amorphous silica and largely crystalline hafnia", "design": {"dopant": "U", "codopant": "Ca", "share": 50}, "added_cations_1e14_per_cm2": {"Ca": 3.63, "U": 3.63}, "method": "Learned potentials made this structure. NEP89 quenched the two films, and PET-MAD relaxed them, and then, with every mass set to 25 u, melted the middle of the stack at 5000 K, held it at 3200 K for 4.5 ps, cooled it to 1400 K in 9 ps and then to 100 K, and relaxed it. r²SCAN at 500 eV (PAW, Γ point, dipole correction) then relaxed it for up to 12 steps, towards 0.12 eV/Å. Atoms tagged 0 stayed where the potentials put them, and those tagged 2 moved as one body. The undoped stacks' and crystalline oxides' values were calculated beforehand in the DFT code, with the same PAW files. A threshold shift is the vacuum step of a blank, which is the same stack with a layer of HfO₂, less this stack's.", "check_against_measurements": "This method missed its check: for six elements, differences between mean shifts were 0.32 V off, where 0.25 was allowed and predicting no change gives 0.44. That supports a large change's direction, and not its size. The other quantities are unchecked. No measured shift was compared for Ca. No measured shift was compared for U.", "limits": "There is no silicon channel, gate metal or fixed charge, and the layer was put at the interface by hand. The potentials have no explicit long-range electrostatics. PET-MAD's energies favour large dipoles more than r²SCAN's do, so it probably exaggerates differences between layers. The slab's free faces can set its gap. The melt's height is fixed by an assumed volume for each oxide, which the added thickness mostly repeats.", "note": "This is one small glass. Its step scatters from glass to glass by 0.6 to 1.2 V, depending on the layer, so only the mean of many is a prediction. A state's shares are as the DFT code divides it among the atoms, and another division would give other shares.", "zero_of_the_shifts": "The blank only adds HfO₂ to HfO₂, which should shift nothing, yet its vacuum step lies 0.26 ± 0.05 V from that of the stack with no layer, for an unknown cause. So the zero of these shifts is unsure by about that much, and those from the blank were mostly more negative than the measured ones.", "threshold_shift_of_all_cells_V": {"mean": -0.321, "standard_error": 0.074, "cells": 124, "mean_from_the_stack_with_no_layer": -0.041}, "r2SCAN": {"vacuum_step_hafnia_less_silica_eV": -1.191, "slab_gap_eV": 1.117, "highest_filled_state_shares": {"Si": 0.0, "O": 0.94, "Hf": 0.05, "U": 0.0, "Ca": 0.0}, "lowest_empty_state_shares": {"Si": 0.0, "O": 0.12, "Hf": 0.0, "U": 0.87, "Ca": 0.0}, "threshold_shift_V": 0.03, "largest_force_left_eV_per_angstrom": 0.308, "dopants": {"Ca": {"effective_coordination_number": 5.53, "oxygen_bond_angstrom": 2.35, "share_of_its_oxygens_on_Si": 0.09, "share_of_its_oxygens_on_Hf": 0.77}, "U": {"effective_coordination_number": 5.07, "oxygen_bond_angstrom": 2.053, "share_of_its_oxygens_on_Si": 0.25, "share_of_its_oxygens_on_Hf": 0.5}}, "Si_O_Si_bridges": 44, "oxygens_on_one_Si": 8, "O_O_bonds": 0}, "structure_from_the_learned_potentials": {"cell_angstrom": [10.5, 10.5, 30.0], "elements": "Si Si O O Si O Si O Si Si O O O O O O Si O O Si O O Si O O O O O Si O O O O Si O O Si Si O O Si O Si Si O O Si Si O O O O O O Si O O O O O O O Si O O Si O Si Si O O Si O O O O O O Hf O Hf O O O Hf O O O O O O O Hf O O Hf O O O Hf O Hf Hf Hf Hf O Hf O Hf Hf O Hf O O O O O Hf O O Hf Hf O O Hf Hf O O O O O O O O O Hf Hf O O O Hf O Hf Hf U O O Ca O U O O O O U O O O Ca Ca O Ca O U O O O O", "tags": "010100001110000111011110010011111110011000011100010101100011100111101110222111122111211111221222111121221221211221212112212121111211122211211112111111111111111111111111", "positions_angstrom": [[4.026, 0.804, 6.19], [7.917, 3.972, 11.781], [7.85, 9.579, 5.343], [6.608, 7.457, 9.969], [6.425, 9.243, 6.101], [7.815, 1.216, 8.557], [9.622, 6.257, 6.019], [5.628, 2.714, 8.837], [1.392, 6.447, 13.479], [2.616, 2.564, 10.862], [1.09, 5.696, 12.078], [0.784, 2.546, 5.498], [5.471, 4.987, 5.55], [0.204, 5.222, 5.318], [9.85, 6.064, 7.637], [4.258, 7.394, 8.544], [6.762, 1.864, 9.68], [1.279, 1.413, 13.485], [6.724, 6.075, 7.611], [5.708, 6.63, 8.882], [10.463, 4.666, 9.895], [5.388, 5.273, 9.728], [0.315, 4.419, 11.465], [9.876, 7.841, 5.672], [8.093, 5.905, 5.509], [9.356, 1.687, 18.05], [2.8, 4.302, 5.438], [1.184, 4.244, 7.511], [7.43, 6.887, 11.282], [5.931, 0.758, 10.609], [2.154, 9.334, 8.915], [2.074, 1.455, 9.811], [7.867, 5.38, 10.966], [4.677, 3.986, 9.11], [1.632, 6.538, 8.801], [3.598, 0.368, 7.723], [8.024, 10.09, 8.467], [2.695, 7.779, 9.15], [0.119, 7.394, 13.764], [4.524, 2.376, 6.033], [1.084, 0.961, 5.802], [5.212, 10.276, 5.717], [9.383, 9.387, 5.913], [8.618, 9.437, 11.498], [9.503, 3.911, 12.224], [2.732, 7.48, 13.293], [1.238, 4.073, 5.899], [2.177, 0.593, 8.512], [4.113, 4.438, 7.69], [1.384, 2.635, 16.174], [6.049, 7.687, 5.702], [1.52, 5.365, 14.699], [2.629, 0.649, 5.321], [4.544, 9.347, 12.11], [5.768, 10.478, 12.061], [6.734, 9.429, 7.703], [9.28, 9.691, 7.518], [1.032, 0.646, 7.389], [7.624, 2.806, 10.656], [1.335, 3.195, 11.539], [2.942, 7.711, 10.762], [10.432, 10.447, 5.22], [4.257, 4.004, 6.133], [9.909, 10.321, 11.935], [6.618, 6.947, 12.663], [0.67, 10.482, 12.965], [8.359, 9.685, 9.945], [0.467, 5.274, 8.531], [3.078, 8.589, 12.08], [8.755, 7.827, 11.565], [1.929, 9.722, 12.272], [6.55, 6.152, 6.016], [5.463, 9.704, 23.968], [7.929, 8.285, 22.625], [2.914, 9.828, 24.081], [3.61, 6.625, 16.96], [10.338, 10.085, 16.821], [0.15, 1.123, 22.037], [0.356, 4.579, 16.18], [10.436, 9.856, 24.124], [9.765, 1.281, 23.771], [9.709, 6.191, 16.168], [0.125, 8.098, 21.981], [3.882, 1.357, 18.865], [9.532, 4.619, 23.638], [6.257, 3.004, 20.204], [7.088, 5.98, 16.032], [9.483, 9.918, 19.731], [4.322, 6.753, 19.786], [0.156, 4.733, 21.984], [3.025, 6.486, 24.009], [7.953, 4.433, 22.454], [5.509, 1.084, 19.883], [0.528, 2.944, 23.918], [8.398, 6.311, 24.099], [6.685, 9.89, 22.398], [9.508, 8.007, 17.84], [1.669, 8.083, 15.858], [5.33, 4.902, 21.988], [8.233, 6.321, 17.759], [5.493, 1.229, 22.162], [5.777, 8.156, 19.862], [4.168, 8.168, 23.52], [1.858, 2.94, 22.392], [2.743, 10.077, 18.846], [2.681, 8.195, 22.105], [1.57, 9.891, 22.475], [7.264, 9.847, 12.328], [4.22, 0.981, 23.772], [7.874, 2.986, 18.776], [1.336, 2.976, 20.306], [9.59, 7.96, 23.676], [0.338, 6.371, 23.98], [5.472, 8.195, 21.93], [2.758, 4.733, 22.164], [6.767, 4.753, 18.334], [5.746, 1.672, 24.78], [2.71, 6.296, 18.714], [1.388, 6.244, 20.317], [8.616, 2.891, 24.48], [6.894, 6.26, 22.582], [10.471, 4.653, 19.842], [8.004, 0.801, 23.05], [3.969, 4.526, 18.641], [4.288, 4.868, 23.674], [6.704, 7.283, 14.586], [6.75, 1.331, 18.324], [9.517, 3.249, 15.437], [3.764, 9.391, 17.204], [3.444, 2.945, 23.843], [1.748, 8.167, 18.623], [5.668, 8.894, 15.227], [6.792, 6.426, 20.531], [5.516, 6.697, 23.956], [2.698, 1.077, 22.251], [1.651, 6.395, 22.411], [5.482, 4.903, 19.94], [4.374, 9.667, 19.932], [5.976, 4.224, 24.46], [9.383, 6.388, 19.721], [10.488, 8.164, 19.69], [9.286, 4.41, 18.032], [10.485, 1.17, 19.831], [6.805, 2.738, 23.54], [3.419, 1.64, 14.077], [7.022, 3.799, 13.063], [3.533, 1.962, 12.025], [6.918, 2.256, 14.495], [6.868, 7.882, 18.212], [3.83, 8.221, 15.639], [1.28, 4.89, 18.038], [1.417, 9.977, 20.451], [4.536, 2.867, 15.13], [8.331, 8.433, 15.267], [10.233, 8.261, 15.644], [4.783, 6.603, 14.782], [5.492, 0.94, 13.342], [3.226, 10.395, 14.784], [2.482, 2.878, 18.271], [8.074, 9.964, 17.877], [8.357, 0.879, 15.639], [5.081, 4.978, 16.45], [3.428, 3.667, 10.054], [10.185, 1.394, 15.988], [0.06, 10.026, 14.385], [9.218, 2.942, 20.249], [1.333, 0.962, 18.369], [6.803, 9.983, 20.379]]}, "structure_after_r2SCAN": {"cell_angstrom": [10.5, 10.5, 30.0], "elements": "Si Si O O Si O Si O Si Si O O O O O O Si O O Si O O Si O O O O O Si O O O O Si O O Si Si O O Si O Si Si O O Si Si O O O O O O Si O O O O O O O Si O O Si O Si Si O O Si O O O O O O Hf O Hf O O O Hf O O O O O O O Hf O O Hf O O O Hf O Hf Hf Hf Hf O Hf O Hf Hf O Hf O O O O O Hf O O Hf Hf O O Hf Hf O O O O O O O O O Hf Hf O O O Hf O Hf Hf U O O Ca O U O O O O U O O O Ca Ca O Ca O U O O O O", "tags": "010100001110000111011110010011111110011000011100010101100011100111101110222111122111211111221222111121221221211221212112212121111211122211211112111111111111111111111111", "positions_angstrom": [[4.026, 0.804, 6.19], [7.882, 3.885, 11.852], [7.85, 9.579, 5.343], [6.544, 7.409, 9.998], [6.425, 9.243, 6.101], [7.815, 1.216, 8.557], [9.622, 6.257, 6.019], [5.628, 2.714, 8.837], [1.558, 6.174, 13.345], [2.572, 2.527, 10.895], [1.252, 5.457, 11.938], [0.784, 2.546, 5.498], [5.471, 4.987, 5.55], [0.204, 5.222, 5.318], [9.85, 6.064, 7.637], [4.257, 7.365, 8.459], [6.744, 1.847, 9.672], [1.29, 1.138, 13.461], [6.724, 6.075, 7.611], [5.677, 6.595, 8.864], [10.36, 4.677, 9.859], [5.328, 5.255, 9.733], [0.27, 4.303, 11.376], [9.876, 7.841, 5.672], [8.093, 5.905, 5.509], [9.316, 1.205, 18.004], [2.8, 4.302, 5.438], [1.184, 4.244, 7.511], [7.315, 6.826, 11.324], [5.866, 0.732, 10.557], [2.159, 9.286, 8.871], [2.246, 1.29, 9.904], [7.71, 5.3, 11.077], [4.635, 3.959, 9.114], [1.628, 6.501, 8.766], [3.598, 0.368, 7.723], [8.024, 10.09, 8.467], [2.699, 7.738, 9.074], [0.203, 6.999, 13.696], [4.524, 2.376, 6.033], [1.084, 0.961, 5.802], [5.212, 10.276, 5.717], [9.383, 9.387, 5.913], [8.53, 9.37, 11.51], [9.484, 3.937, 12.244], [2.79, 7.311, 13.207], [1.238, 4.073, 5.899], [2.177, 0.593, 8.512], [4.113, 4.438, 7.69], [1.818, 2.302, 15.949], [6.049, 7.687, 5.702], [1.778, 5.021, 14.496], [2.629, 0.649, 5.321], [4.491, 9.251, 11.961], [5.665, 10.409, 11.971], [6.734, 9.429, 7.703], [9.28, 9.691, 7.518], [1.032, 0.646, 7.389], [7.605, 2.736, 10.705], [1.122, 2.966, 11.329], [2.98, 7.55, 10.672], [10.432, 10.447, 5.22], [4.257, 4.004, 6.133], [9.796, 10.2, 12.094], [6.513, 6.932, 12.72], [0.674, 10.2, 12.964], [8.361, 9.668, 9.954], [0.467, 5.274, 8.531], [3.067, 8.436, 11.976], [8.647, 7.761, 11.593], [1.811, 9.45, 12.103], [6.55, 6.152, 6.016], [5.462, 9.234, 23.93], [7.927, 7.815, 22.587], [2.912, 9.358, 24.043], [3.946, 6.66, 17.187], [10.354, 9.61, 16.815], [0.144, 0.678, 21.989], [0.68, 4.195, 15.979], [10.435, 9.386, 24.086], [9.763, 0.811, 23.733], [9.807, 5.653, 16.047], [0.129, 7.641, 21.927], [3.729, 0.984, 19.265], [9.53, 4.149, 23.6], [6.293, 2.534, 20.143], [7.126, 5.666, 15.967], [9.505, 9.465, 19.639], [4.337, 6.255, 19.882], [0.15, 4.287, 21.931], [3.023, 6.015, 23.97], [7.952, 3.963, 22.416], [5.544, 0.614, 19.84], [0.527, 2.474, 23.879], [8.396, 5.841, 24.061], [6.683, 9.419, 22.36], [9.614, 7.505, 17.72], [1.718, 7.432, 15.876], [5.346, 4.385, 21.95], [8.332, 5.814, 17.698], [5.491, 0.759, 22.124], [5.833, 7.665, 19.798], [4.166, 7.698, 23.481], [1.856, 2.47, 22.354], [2.7, 9.72, 18.802], [2.679, 7.724, 22.067], [1.568, 9.421, 22.436], [7.168, 9.83, 12.301], [4.218, 0.511, 23.734], [7.87, 2.538, 18.73], [1.328, 2.553, 20.228], [9.589, 7.49, 23.638], [0.336, 5.901, 23.942], [5.422, 7.788, 21.849], [2.757, 4.263, 22.126], [6.795, 4.313, 18.26], [5.744, 1.202, 24.741], [2.786, 5.939, 18.688], [1.437, 5.774, 20.251], [8.614, 2.421, 24.442], [6.892, 5.79, 22.543], [10.495, 4.207, 19.816], [8.002, 0.331, 23.012], [4.036, 4.177, 18.498], [4.286, 4.398, 23.635], [6.698, 7.075, 14.66], [6.7, 0.888, 18.231], [9.817, 2.783, 15.52], [3.287, 9.475, 16.849], [3.443, 2.475, 23.804], [1.79, 7.784, 18.634], [5.703, 8.664, 15.475], [6.822, 5.916, 20.5], [5.515, 6.227, 23.917], [2.696, 0.606, 22.212], [1.65, 5.925, 22.372], [5.509, 4.448, 19.906], [4.529, 9.123, 19.329], [5.975, 3.754, 24.421], [9.429, 5.976, 19.675], [10.515, 7.728, 19.653], [9.313, 3.956, 18.084], [10.476, 0.76, 19.783], [6.804, 2.268, 23.502], [3.323, 1.508, 14.204], [7.07, 3.606, 13.172], [3.402, 2.24, 12.237], [6.948, 1.876, 14.408], [7.018, 7.38, 18.225], [3.787, 8.042, 15.631], [1.4, 4.531, 17.861], [1.421, 9.606, 20.392], [4.633, 2.574, 15.213], [8.397, 8.111, 15.215], [10.291, 7.761, 15.593], [4.718, 6.451, 14.816], [5.319, 0.832, 13.264], [3.275, 10.107, 14.428], [2.59, 2.498, 18.217], [8.057, 9.494, 17.792], [8.508, 0.55, 15.514], [5.13, 4.731, 16.452], [3.364, 3.606, 10.029], [10.327, 0.919, 16.072], [0.278, 9.616, 14.425], [9.211, 2.449, 20.215], [1.287, 0.647, 18.202], [6.796, 9.509, 20.349]]}, "run_times": ["melt and quench of 2 cells with the learned potential PET-MAD, 64 runs (168 atoms): 3,967 to 7,503 s each on 4 vCPUs (AMD EPYC).", "r²SCAN relaxation, 128 runs (168 atoms): 435 to 2,648 s each on 16 vCPUs (AMD EPYC, Intel Xeon).", "HSE06 single point, 4 runs (168 atoms): 721 to 2,052 s each on 16 vCPUs (AMD EPYC, Intel Xeon)."]}